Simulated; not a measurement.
{"material": "amorphous SiO₂/largely crystalline HfO₂ with an oxide layer of 75% Y and 25% B", "family": "dipole layers between amorphous silica and largely crystalline hafnia", "design": {"dopant": "Y", "codopant": "B", "share": 25}, "added_cations_1e14_per_cm2": {"B": 1.81, "Y": 5.44}, "method": "Learned potentials made this structure. NEP89 quenched the two films, and PET-MAD relaxed them, and then, with every mass set to 25 u, melted the middle of the stack at 5000 K, held it at 3200 K for 4.5 ps, cooled it to 1400 K in 9 ps and then to 100 K, and relaxed it. r²SCAN at 500 eV (PAW, Γ point, dipole correction) then relaxed it for up to 12 steps, towards 0.12 eV/Å. Atoms tagged 0 stayed where the potentials put them, and those tagged 2 moved as one body. The undoped stacks' and crystalline oxides' values were calculated beforehand in the DFT code, with the same PAW files. A threshold shift is the vacuum step of a blank, which is the same stack with a layer of HfO₂, less this stack's.", "check_against_measurements": "This method missed its check: for six elements, differences between mean shifts were 0.32 V off, where 0.25 was allowed and predicting no change gives 0.44. That supports a large change's direction, and not its size. The other quantities are unchecked. No measured shift was compared for B. Measured with Y alone, in other stacks: −0.14 V for 0.1 nm of its oxide, and −0.22 V for 0.7 nm (Zheng et al., IEEE Transactions on Electron Devices, 2022).", "limits": "There is no silicon channel, gate metal or fixed charge, and the layer was put at the interface by hand. The potentials have no explicit long-range electrostatics. PET-MAD's energies favour large dipoles more than r²SCAN's do, so it probably exaggerates differences between layers. The slab's free faces can set its gap. The melt's height is fixed by an assumed volume for each oxide, which the added thickness mostly repeats.", "note": "This is one small glass. Its step scatters from glass to glass by 0.6 to 1.2 V, depending on the layer, so only the mean of many is a prediction. A state's shares are as the DFT code divides it among the atoms, and another division would give other shares.", "zero_of_the_shifts": "The blank only adds HfO₂ to HfO₂, which should shift nothing, yet its vacuum step lies 0.26 ± 0.05 V from that of the stack with no layer, for an unknown cause. So the zero of these shifts is unsure by about that much, and those from the blank were mostly more negative than the measured ones.", "threshold_shift_of_all_cells_V": {"mean": -0.289, "standard_error": 0.069, "cells": 127, "mean_from_the_stack_with_no_layer": -0.021}, "r2SCAN": {"vacuum_step_hafnia_less_silica_eV": -1.087, "slab_gap_eV": 4.276, "highest_filled_state_shares": {"Si": 0.01, "O": 0.95, "Hf": 0.01, "Y": 0.03, "B": 0.0}, "lowest_empty_state_shares": {"Si": 0.0, "O": 0.4, "Hf": 0.6, "Y": 0.0, "B": 0.0}, "threshold_shift_V": -0.529, "largest_force_left_eV_per_angstrom": 0.08, "dopants": {"B": {"effective_coordination_number": 2.89, "oxygen_bond_angstrom": 1.37, "share_of_its_oxygens_on_Si": 0.33, "share_of_its_oxygens_on_Hf": 0.33}, "Y": {"effective_coordination_number": 5.61, "oxygen_bond_angstrom": 2.276, "share_of_its_oxygens_on_Si": 0.4, "share_of_its_oxygens_on_Hf": 0.67}}, "Si_O_Si_bridges": 40, "oxygens_on_one_Si": 16, "O_O_bonds": 0}, "structure_from_the_learned_potentials": {"cell_angstrom": [10.5, 10.5, 29.0], "elements": "Si O Si O O O O O O Si O O O O Si Si O Si O Si O O O O Si O Si Si O O Si O O Si Si Si O O O Si O Si O O O Si Si Si Si O O O O O O O O O O O Si Si O O Si O O Si O O O O Hf O O O O O O O O O O O Hf Hf Hf O Hf O O O O O Hf Hf O O Hf O Hf O O O Hf O O O O Hf Hf O O Hf O O O O Hf Hf O O Hf Hf O O Hf O O Hf O O O Hf Hf O O O Hf O Hf O Hf O Y B O O O Y O Y O Y B O O O O O O O Y Y", "tags": "11101010110010101110000110000110000010011010110111100110111000100001110011112122211211121222111221212222121122212221211121121112211112211221222211111111111111111111", "positions_angstrom": [[7.468, 5.104, 14.568], [9.351, 1.301, 10.462], [1.354, 8.869, 15.31], [9.895, 1.526, 6.244], [6.466, 1.682, 10.983], [2.95, 8.216, 5.521], [0.019, 9.587, 15.916], [3.954, 6.67, 8.946], [8.021, 0.651, 12.68], [7.893, 0.86, 11.074], [7.539, 0.433, 5.475], [5.524, 9.154, 5.446], [2.192, 6.128, 17.809], [8.316, 4.594, 7.887], [5.496, 7.562, 11.692], [4.426, 3.384, 8.769], [2.371, 9.148, 16.525], [7.336, 4.407, 9.149], [0.434, 3.261, 11.001], [0.412, 2.685, 6.786], [1.203, 8.597, 7.433], [1.874, 0.763, 8.411], [1.94, 2.366, 6.37], [7.221, 5.524, 10.343], [8.038, 6.152, 11.641], [10.326, 4.081, 6.221], [7.068, 9.426, 5.916], [8.041, 10.284, 8.516], [0.317, 2.795, 8.415], [5.466, 8.209, 10.163], [2.572, 0.189, 9.844], [9.375, 7.399, 7.467], [2.1, 6.208, 7.016], [9.219, 7.242, 5.849], [4.06, 9.236, 6.176], [2.875, 1.327, 7.221], [9.493, 2.236, 13.722], [3.12, 4.274, 8.441], [8.546, 5.795, 5.524], [5.779, 6.923, 16.239], [4.866, 6.116, 11.986], [1.636, 7.568, 6.243], [7.13, 7.478, 11.99], [5.764, 4.244, 8.416], [8.399, 3.408, 9.904], [4.862, 1.836, 11.162], [8.265, 1.59, 6.352], [4.232, 8.228, 9.163], [0.514, 6.851, 10.61], [4.318, 2.129, 12.642], [7.604, 10.099, 10.06], [0.289, 7.352, 5.316], [3.415, 0.221, 6.177], [9.611, 6.268, 11.208], [2.933, 9.035, 9.848], [9.588, 9.929, 8.18], [8.131, 5.355, 13.097], [4.064, 0.739, 10.242], [4.481, 8.63, 12.45], [7.849, 1.303, 7.931], [10.303, 8.498, 8.23], [2.657, 5.803, 8.49], [1.41, 5.962, 9.565], [7.112, 9.356, 7.548], [8.732, 4.411, 6.343], [4.313, 8.902, 7.727], [8.168, 8.371, 5.315], [9.929, 2.75, 9.867], [1.772, 0.218, 11.258], [0.023, 8.155, 9.772], [4.19, 2.051, 7.867], [7.878, 3.098, 5.85], [2.35, 1.933, 19.616], [2.19, 4.396, 13.537], [0.741, 6.053, 19.97], [6.385, 2.932, 17.499], [0.769, 4.177, 23.684], [1.057, 4.049, 16.396], [4.271, 4.177, 23.684], [0.77, 9.426, 23.685], [9.522, 1.768, 21.675], [4.311, 1.006, 19.761], [9.547, 3.537, 18.045], [7.771, 9.425, 23.684], [6.32, 1.534, 19.329], [2.667, 2.421, 16.37], [0.727, 9.985, 17.926], [4.272, 9.426, 23.684], [2.674, 7.132, 19.49], [6.021, 9.743, 21.865], [6.019, 1.77, 21.675], [9.522, 9.742, 21.864], [2.265, 0.94, 17.842], [2.679, 3.419, 18.3], [7.776, 4.511, 18.125], [2.52, 8.275, 23.255], [4.267, 6.985, 23.622], [7.916, 9.271, 16.607], [9.522, 3.026, 23.257], [1.302, 1.831, 15.091], [4.271, 5.61, 22.154], [7.773, 4.176, 23.685], [7.773, 6.984, 23.625], [4.272, 1.736, 23.631], [9.234, 7.184, 19.587], [2.52, 4.495, 21.866], [4.268, 5.842, 20.08], [2.072, 8.967, 19.099], [9.522, 4.49, 21.862], [6.021, 3.025, 23.258], [9.522, 8.275, 23.256], [7.889, 0.593, 20.034], [0.771, 6.984, 23.628], [4.272, 0.364, 22.159], [2.515, 7.021, 21.671], [4.478, 8.207, 19.119], [0.772, 1.735, 23.63], [7.115, 6.621, 15.252], [5.766, 2.527, 15.658], [2.552, 8.967, 12.152], [2.523, 1.773, 21.676], [7.552, 8.194, 19.561], [9.519, 1.981, 19.535], [2.521, 3.027, 23.259], [0.713, 0.62, 19.973], [10.036, 8.446, 18.305], [0.896, 4.61, 18.384], [6.022, 4.493, 21.866], [6.022, 7.019, 21.673], [5.961, 7.009, 19.567], [7.711, 5.644, 19.93], [9.272, 6.033, 17.881], [7.665, 3.056, 19.599], [7.772, 0.36, 22.157], [0.77, 5.612, 22.155], [0.719, 3.19, 19.887], [6.233, 0.008, 17.881], [7.771, 1.734, 23.627], [0.772, 0.363, 22.158], [4.365, 1.218, 16.2], [7.773, 5.61, 22.155], [9.524, 7.018, 21.673], [6.021, 8.276, 23.254], [2.522, 9.747, 21.867], [9.297, 7.702, 16.315], [8.311, 1.532, 13.715], [4.417, 6.496, 15.561], [1.886, 9.422, 13.904], [6.161, 4.176, 14.33], [2.386, 5.655, 15.54], [0.883, 7.293, 15.238], [9.794, 2.491, 15.965], [7.476, 1.669, 14.823], [3.984, 9.903, 17.797], [6.72, 9.468, 17.086], [9.871, 1.054, 17.76], [4.468, 3.232, 10.388], [3.976, 3.662, 15.488], [6.251, 6.105, 17.638], [8.308, 4.392, 15.777], [1.486, 7.372, 11.794], [5.682, 8.531, 16.692], [4.287, 4.356, 13.04], [1.113, 2.582, 12.904]]}, "structure_after_r2SCAN": {"cell_angstrom": [10.5, 10.5, 29.0], "elements": "Si O Si O O O O O O Si O O O O Si Si O Si O Si O O O O Si O Si Si O O Si O O Si Si Si O O O Si O Si O O O Si Si Si Si O O O O O O O O O O O Si Si O O Si O O Si O O O O Hf O O O O O O O O O O O Hf Hf Hf O Hf O O O O O Hf Hf O O Hf O Hf O O O Hf O O O O Hf Hf O O Hf O O O O Hf Hf O O Hf Hf O O Hf O O Hf O O O Hf Hf O O O Hf O Hf O Hf O Y B O O O Y O Y O Y B O O O O O O O Y Y", "tags": "11101010110010101110000110000110000010011010110111100110111000100001110011112122211211121222111221212222121122212221211121121112211112211221222211111111111111111111", "positions_angstrom": [[7.342, 4.784, 14.259], [9.332, 1.256, 10.411], [1.087, 8.566, 14.968], [9.895, 1.526, 6.244], [6.523, 1.63, 10.897], [2.95, 8.216, 5.521], [-0.233, 9.3, 15.56], [3.954, 6.67, 8.946], [7.955, 0.284, 12.544], [7.892, 0.736, 11.005], [7.539, 0.433, 5.475], [5.524, 9.154, 5.446], [1.944, 5.777, 17.399], [8.316, 4.594, 7.887], [5.517, 7.497, 11.661], [4.426, 3.384, 8.769], [2.098, 8.663, 16.209], [7.316, 4.403, 9.115], [0.318, 3.32, 10.922], [0.412, 2.685, 6.786], [1.203, 8.597, 7.433], [1.874, 0.763, 8.411], [1.94, 2.366, 6.37], [7.253, 5.584, 10.219], [8.049, 6.113, 11.551], [10.326, 4.081, 6.221], [7.068, 9.426, 5.916], [8.041, 10.284, 8.516], [0.317, 2.795, 8.415], [5.478, 8.213, 10.156], [2.596, 0.193, 9.82], [9.375, 7.399, 7.467], [2.1, 6.208, 7.016], [9.219, 7.242, 5.849], [4.06, 9.236, 6.176], [2.875, 1.327, 7.221], [9.334, 2.01, 13.418], [3.12, 4.274, 8.441], [8.546, 5.795, 5.524], [5.506, 6.535, 15.786], [4.894, 6.036, 11.836], [1.636, 7.568, 6.243], [7.148, 7.418, 11.984], [5.764, 4.244, 8.416], [8.308, 3.349, 9.864], [4.932, 1.751, 11.137], [8.265, 1.59, 6.352], [4.246, 8.222, 9.157], [0.534, 6.826, 10.581], [4.482, 1.963, 12.655], [7.596, 9.987, 10.017], [0.289, 7.352, 5.316], [3.415, 0.221, 6.177], [9.629, 6.283, 11.187], [2.927, 9.031, 9.826], [9.588, 9.929, 8.18], [8.101, 5.131, 12.866], [4.113, 0.679, 10.201], [4.498, 8.535, 12.455], [7.849, 1.303, 7.931], [10.303, 8.498, 8.23], [2.657, 5.803, 8.49], [1.392, 5.929, 9.524], [7.112, 9.356, 7.548], [8.732, 4.411, 6.343], [4.313, 8.902, 7.727], [8.168, 8.371, 5.315], [9.85, 2.74, 9.813], [1.805, 0.274, 11.233], [0.06, 8.158, 9.769], [4.19, 2.051, 7.867], [7.878, 3.098, 5.85], [2.102, 1.532, 19.188], [2.066, 4.124, 13.263], [0.469, 5.664, 19.535], [6.136, 2.541, 17.028], [0.502, 3.765, 23.235], [0.836, 3.718, 16.016], [4.004, 3.766, 23.235], [0.503, 9.015, 23.236], [9.255, 1.356, 21.226], [4.057, 0.607, 19.308], [9.324, 3.234, 17.695], [7.504, 9.014, 23.235], [6.07, 1.139, 18.851], [2.487, 2.099, 15.996], [0.462, 9.625, 17.582], [4.005, 9.014, 23.235], [2.418, 6.779, 19.072], [5.754, 9.332, 21.416], [5.752, 1.358, 21.226], [9.255, 9.331, 21.415], [2.014, 0.572, 17.403], [2.462, 3.051, 17.92], [7.508, 4.138, 17.673], [2.253, 7.864, 22.806], [4.0, 6.574, 23.173], [7.621, 8.914, 16.119], [9.255, 2.614, 22.808], [1.111, 1.512, 14.748], [4.004, 5.199, 21.705], [7.506, 3.765, 23.236], [7.506, 6.573, 23.176], [4.005, 1.324, 23.183], [8.942, 6.808, 19.137], [2.254, 4.083, 21.417], [3.998, 5.449, 19.64], [1.829, 8.621, 18.743], [9.255, 4.078, 21.413], [5.754, 2.614, 22.809], [9.255, 7.863, 22.807], [7.626, 0.212, 19.582], [0.504, 6.572, 23.18], [4.005, -0.048, 21.71], [2.248, 6.61, 21.222], [4.214, 7.809, 18.666], [0.505, 1.324, 23.181], [6.899, 6.286, 14.884], [5.511, 2.129, 15.18], [2.604, 8.917, 12.061], [2.256, 1.362, 21.228], [7.26, 7.8, 19.091], [9.25, 1.639, 19.126], [2.254, 2.616, 22.81], [0.449, 0.225, 19.544], [9.775, 8.084, 17.898], [0.694, 4.224, 18.01], [5.755, 4.082, 21.418], [5.755, 6.607, 21.224], [5.683, 6.598, 19.116], [7.43, 5.25, 19.485], [8.932, 5.728, 17.422], [7.394, 2.669, 19.141], [7.505, -0.051, 21.708], [0.504, 5.201, 21.706], [0.491, 2.792, 19.493], [5.957, -0.387, 17.42], [7.504, 1.323, 23.178], [0.506, -0.049, 21.709], [4.113, 0.83, 15.758], [7.506, 5.198, 21.706], [9.257, 6.607, 21.224], [5.754, 7.864, 22.806], [2.255, 9.335, 21.418], [9.021, 7.388, 15.875], [8.209, 1.236, 13.515], [4.202, 6.076, 14.989], [1.715, 9.305, 13.699], [6.073, 3.846, 13.974], [2.078, 5.376, 15.158], [0.589, 7.016, 14.763], [9.609, 2.175, 15.641], [7.392, 1.367, 14.61], [3.725, 9.531, 17.38], [6.426, 9.084, 16.613], [9.624, 0.723, 17.377], [4.47, 3.161, 10.394], [3.82, 3.34, 15.165], [5.917, 5.697, 17.18], [8.17, 4.086, 15.46], [1.581, 7.301, 11.719], [5.387, 8.135, 16.232], [4.177, 4.295, 12.869], [0.99, 2.288, 12.638]]}, "run_times": ["melt and quench of 2 cells with the learned potential PET-MAD, 64 runs (164 atoms): 1,966 to 5,581 s each on 4 vCPUs (AMD EPYC, Intel Xeon).", "r²SCAN relaxation, 127 runs (164 atoms): 121 to 955 s each on 16 vCPUs (AMD EPYC, Intel Xeon).", "HSE06 single point, 4 runs (164 atoms): 541 to 671 s each on 16 vCPUs (AMD EPYC)."]}